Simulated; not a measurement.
{"series": "Ions by the loss of NMe2 from M(NMe2)3(O2CH), in the gas", "what_changes": "the central atom, M", "about": "These values are gathered from the members' own records, and the series may have further members that aren't given here. A pair of members is compared in the methods that have both. The methods disagree on it if two put it in opposite orders, each by more than any stated margin, and it's otherwise too close to tell if one is within that margin. Signs are counted likewise. A percentage is null where the mean size is within the margin. Agreement between methods doesn't show that they're right.", "quantities": [{"quantity": "the threshold at 0 K of dissociative attachment, with the electron on what is lost, in eV", "methods_and_checks": ["A threshold is the least energy that an electron has to bring for the parts at rest, with no barrier or resonance calculated, and a negative one means that the step gives out energy. Single points in PySCF, in a triple-zeta basis with diffuse functions (quadruple zeta for CCSD(T)), on ωB97X-D3(BJ) structures, with a shared spin–orbit shift and, unless the value is vertical, zero-point energy. A member may never have been made. Each ion has the lowest form that any start reached. Other isomers weren't searched for, and may lie lower. Thresholds of attachment aren't checked against measurements."], "members": [{"member": "e⁻ + Ti(NMe2)3(O2CH) → Ti(NMe2)2(O2CH) + NMe2⁻", "ωB97M-V": 2.29, "PBE0-D3(BJ)": 2.39, "r²SCAN-D4": 2.63, "B2GP-PLYP-D3(BJ)": 2.76}, {"member": "e⁻ + Zr(NMe2)3(O2CH) → Zr(NMe2)2(O2CH) + NMe2⁻", "ωB97M-V": 3.31, "PBE0-D3(BJ)": 3.23, "r²SCAN-D4": 3.17, "B2GP-PLYP-D3(BJ)": 3.47}, {"member": "e⁻ + Hf(NMe2)3(O2CH) → Hf(NMe2)2(O2CH) + NMe2⁻", "ωB97M-V": 3.75, "PBE0-D3(BJ)": 3.65, "r²SCAN-D4": 3.57, "B2GP-PLYP-D3(BJ)": 3.83}], "agreement": {"margin": 0.05, "all methods": {"on_each_member's_sign": {"agree": 3, "disagree": 0}, "on_each_pair's_order": {"agree": 3, "disagree": 0}}, "PBE0-D3(BJ) against ωB97M-V": {"on_each_member's_sign": {"agree": 3, "disagree": 0}, "on_each_pair's_order": {"agree": 3, "disagree": 0}, "mean_difference": -0.0267, "mean_absolute_difference_as_percent_of_the_mean_size": 3.0, "mean_absolute_difference_in_changes_between_members_as_percent_of_their_mean_size": 13.7}, "r²SCAN-D4 against ωB97M-V": {"on_each_member's_sign": {"agree": 3, "disagree": 0}, "on_each_pair's_order": {"agree": 3, "disagree": 0}, "mean_difference": 0.00667, "mean_absolute_difference_as_percent_of_the_mean_size": 7.1, "mean_absolute_difference_in_changes_between_members_as_percent_of_their_mean_size": 35.6}, "B2GP-PLYP-D3(BJ) against ωB97M-V": {"on_each_member's_sign": {"agree": 3, "disagree": 0}, "on_each_pair's_order": {"agree": 3, "disagree": 0}, "mean_difference": 0.237, "mean_absolute_difference_as_percent_of_the_mean_size": 7.6, "mean_absolute_difference_in_changes_between_members_as_percent_of_their_mean_size": 26.7}}}, {"quantity": "the threshold at 0 K of dissociative ionisation, in eV", "methods_and_checks": ["A threshold is the least energy that an electron has to bring for the parts at rest, with no barrier or resonance calculated, and a negative one means that the step gives out energy. Single points in PySCF, in a triple-zeta basis with diffuse functions (quadruple zeta for CCSD(T)), on ωB97X-D3(BJ) structures, with a shared spin–orbit shift and, unless the value is vertical, zero-point energy. A member may never have been made. Each ion has the lowest form that any start reached. Other isomers weren't searched for, and may lie lower. The check that follows covers only the members that are marked as within it. On 16 measured thresholds of dissociative ionisation (of halomethanes, three hydrides and three carbonyls), ωB97M-V is off by a mean of 0.25 eV (2.1%), which passes the limit of 3% that was set beforehand, as do its trends."], "members": [{"member": "e⁻ + Ti(NMe2)3(O2CH) → Ti(NMe2)2(O2CH)⁺ + NMe2 + 2 e⁻", "ωB97M-V": 8.88, "PBE0-D3(BJ)": 8.74, "r²SCAN-D4": 8.71, "B2GP-PLYP-D3(BJ)": 8.93}, {"member": "e⁻ + Zr(NMe2)3(O2CH) → Zr(NMe2)2(O2CH)⁺ + NMe2 + 2 e⁻", "ωB97M-V": 8.97, "PBE0-D3(BJ)": 8.8, "r²SCAN-D4": 8.75, "B2GP-PLYP-D3(BJ)": 9.03}, {"member": "e⁻ + Hf(NMe2)3(O2CH) → Hf(NMe2)2(O2CH)⁺ + NMe2 + 2 e⁻", "ωB97M-V": 9.26, "PBE0-D3(BJ)": 9.1, "r²SCAN-D4": 9.08, "B2GP-PLYP-D3(BJ)": 9.31}], "agreement": {"margin": 0.05, "all methods": {"on_each_member's_sign": {"agree": 3, "disagree": 0}, "on_each_pair's_order": {"agree": 2, "disagree": 0, "too_close_to_tell": 1}}, "PBE0-D3(BJ) against ωB97M-V": {"on_each_member's_sign": {"agree": 3, "disagree": 0}, "on_each_pair's_order": {"agree": 3, "disagree": 0}, "mean_difference": -0.157, "mean_absolute_difference_as_percent_of_the_mean_size": 1.7, "mean_absolute_difference_in_changes_between_members_as_percent_of_their_mean_size": 7.9}, "r²SCAN-D4 against ωB97M-V": {"on_each_member's_sign": {"agree": 3, "disagree": 0}, "on_each_pair's_order": {"agree": 2, "disagree": 0, "too_close_to_tell": 1}, "mean_difference": -0.19, "mean_absolute_difference_as_percent_of_the_mean_size": 2.1, "mean_absolute_difference_in_changes_between_members_as_percent_of_their_mean_size": 13.2}, "B2GP-PLYP-D3(BJ) against ωB97M-V": {"on_each_member's_sign": {"agree": 3, "disagree": 0}, "on_each_pair's_order": {"agree": 3, "disagree": 0}, "mean_difference": 0.0533, "mean_absolute_difference_as_percent_of_the_mean_size": 0.6, "mean_absolute_difference_in_changes_between_members_as_percent_of_their_mean_size": 2.6}}}, {"quantity": "the threshold at 0 K of dissociative attachment, with the electron on what remains, in eV", "methods_and_checks": ["A threshold is the least energy that an electron has to bring for the parts at rest, with no barrier or resonance calculated, and a negative one means that the step gives out energy. Single points in PySCF, in a triple-zeta basis with diffuse functions (quadruple zeta for CCSD(T)), on ωB97X-D3(BJ) structures, with a shared spin–orbit shift and, unless the value is vertical, zero-point energy. A member may never have been made. Each ion has the lowest form that any start reached. Other isomers weren't searched for, and may lie lower. Thresholds of attachment aren't checked against measurements."], "members": [{"member": "e⁻ + Ti(NMe2)3(O2CH) → Ti(NMe2)2(O2CH)⁻ + NMe2", "note": "The singlet of Ti(NMe2)2(O2CH)⁻ lies too close to its triplet to be sure of its spin.", "ωB97M-V": 2.56, "PBE0-D3(BJ)": 2.65, "r²SCAN-D4": 2.92, "B2GP-PLYP-D3(BJ)": 3.18}, {"member": "e⁻ + Zr(NMe2)3(O2CH) → Zr(NMe2)2(O2CH)⁻ + NMe2", "ωB97M-V": 3.54, "PBE0-D3(BJ)": 3.51, "r²SCAN-D4": 3.42, "B2GP-PLYP-D3(BJ)": 3.63}, {"member": "e⁻ + Hf(NMe2)3(O2CH) → Hf(NMe2)2(O2CH)⁻ + NMe2", "ωB97M-V": 3.84, "PBE0-D3(BJ)": 3.74, "r²SCAN-D4": 3.68, "B2GP-PLYP-D3(BJ)": 3.87}], "agreement": {"margin": 0.05, "all methods": {"on_each_member's_sign": {"agree": 3, "disagree": 0}, "on_each_pair's_order": {"agree": 3, "disagree": 0}}, "PBE0-D3(BJ) against ωB97M-V": {"on_each_member's_sign": {"agree": 3, "disagree": 0}, "on_each_pair's_order": {"agree": 3, "disagree": 0}, "mean_difference": -0.0133, "mean_absolute_difference_as_percent_of_the_mean_size": 2.2, "mean_absolute_difference_in_changes_between_members_as_percent_of_their_mean_size": 14.8}, "r²SCAN-D4 against ωB97M-V": {"on_each_member's_sign": {"agree": 3, "disagree": 0}, "on_each_pair's_order": {"agree": 3, "disagree": 0}, "mean_difference": 0.0267, "mean_absolute_difference_as_percent_of_the_mean_size": 6.4, "mean_absolute_difference_in_changes_between_members_as_percent_of_their_mean_size": 40.6}, "B2GP-PLYP-D3(BJ) against ωB97M-V": {"on_each_member's_sign": {"agree": 3, "disagree": 0}, "on_each_pair's_order": {"agree": 3, "disagree": 0}, "mean_difference": 0.247, "mean_absolute_difference_as_percent_of_the_mean_size": 7.4, "mean_absolute_difference_in_changes_between_members_as_percent_of_their_mean_size": 46.1}}}]}